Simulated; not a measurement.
{"formula": "BaCm(CO3)2F", "space_group": "R-3m", "property": "electric field gradients and quadrupole couplings", "method": {"name": "r²SCAN", "program": "dft", "known_error": "In our tests on 74 crystals, none a known magnet or with a U, 83 quadrupole couplings lay typically 10% from the measured ones, but small ones can be far off, and in four salts with nearly degenerate d orbitals Fe's Mössbauer splittings were mostly 1.6 to 3 times too large."}, "notes": ["The gradients are for atoms at rest. Vzz is the tensor's principal value of largest size. A coupling is the size of eQVzz/h, for the isotope's tabulated quadrupole moment Q (Stone, IAEA, INDC(NDS)-0833, 2021). A site's number counts its element's sites in the structure's order.", "Spin–orbit coupling is left out, which can move the gradients at and beside Cm. In our tests it moved some heavy elements' by next to nothing, and Bi's in Bi₂Se₃ by over half.", "The gradients are those of the magnetic state, whose order, uneven filling of the orbitals or slight distortion can give a site a gradient or an asymmetry that the structure's symmetry forbids. Where it makes a site's atoms differ, the largest is given. An NQR line leaves out the hyperfine field of that order, which would split it.", "The remaining notes are on the crystal's structure and ground state.", "Nearly all the compounds of Cm from which the hull is built are copies of like elements' compounds, so a missing competing phase is likelier than usual.", "The gap in r²SCAN is typically 20 to 30% too narrow, by our tests.", "With spin–orbit coupling a gap in r²SCAN is usually too narrow, so it needn't be nearer the real one than the gap without.", "r²SCAN can choose the wrong magnetic order, or give one to a crystal that really has none."], "caution": "Some of these results are doubtful; see the notes after them.", "values": {"sites": {"Ba1": {"Vzz_1e21_V_per_m2": 7.89, "asymmetry": 0.0, "isotope": "137Ba", "quadrupole_coupling_size_MHz": 45.0, "highest_NQR_line_MHz": 22.5}, "Ba2": {"Vzz_1e21_V_per_m2": -7.34, "asymmetry": 0.0, "isotope": "137Ba", "quadrupole_coupling_size_MHz": 41.9, "highest_NQR_line_MHz": 20.9}, "Cm": {"Vzz_1e21_V_per_m2": null}, "C1": {"Vzz_1e21_V_per_m2": 3.05, "asymmetry": 0.0}, "C2": {"Vzz_1e21_V_per_m2": 3.15, "asymmetry": 0.0}, "O1": {"Vzz_1e21_V_per_m2": 10.5, "asymmetry": 0.7, "Vzz_axis": "at right angles to c (towards a neighbouring C)", "isotope": "17O", "quadrupole_coupling_size_MHz": 6.52, "highest_NQR_line_MHz": 1.81}, "O2": {"Vzz_1e21_V_per_m2": -11.7, "asymmetry": 0.99, "isotope": "17O", "quadrupole_coupling_size_MHz": 7.23, "highest_NQR_line_MHz": 1.92}, "F": {"Vzz_1e21_V_per_m2": 1.79, "asymmetry": 0.0}}}, "structure": {"cell": {"a": 5.036, "c": 37.96}, "sites": [["Ba", "3a", 0, 0, 0], ["Ba", "3b", 0, 0, 0.5], ["Cm", "6c", 0, 0, 0.245], ["C", "6c", 0, 0, 0.1069], ["C", "6c", 0, 0, 0.374], ["O", "18h", 0.1469, 0.8531, 0.106], ["O", "18h", 0.1472, 0.8528, 0.3731], ["F", "6c", 0, 0, 0.1843]], "relaxed_in": "r²SCAN", "starting_structure": "a guess, made by putting other elements into another crystal's structure, with its cell estimated from like compounds, by learned potentials and a fit to DFT's volumes"}, "ground_state": {"method": "r²SCAN", "program": "dft", "energy_above_hull_meV_per_atom": 0, "magnetic_order": "antiferromagnetic"}, "notes_on_the_results": {"notes": ["In 10²¹ V/m², Vzz comes out as −31.5 (asymmetry 0.00) at Cm. That isn't given as a value, since the f shell may be partly filled, and this calculation can't be relied on for which of its orbitals are filled.", "By Löwdin's projections, O1's p orbital along the axis of Vzz holds 1.43 electrons, and the two across it 1.70 each on average; O2's p orbital along the axis of Vzz holds 1.80 electrons, and the two across it 1.52 each on average. These counts move charge from anions to cations, so they compare only between sites with like neighbours, and to about 0.03 electron. In our tests such counts followed large changes of a gradient, but not always those of about 10%.", "Where the asymmetry is near 1, Vzz's sign and axis say little.", "The remaining notes are on the crystal's structure and ground state.", "The ground state's band edges weren't searched for again with spin–orbit coupling, so its gap with that may be too wide."]}, "run_times": {"this_property": ["r²SCAN single point with electric field gradients (44 atoms, 98 k-points, spin-polarised): 1.7 min on 16 vCPUs (Intel Xeon).", "r²SCAN single point (44 atoms, 98 k-points, spin-polarised): 2.0 min on 16 vCPUs (Intel Xeon).", "Together these used 59 vCPU-minutes."]}}